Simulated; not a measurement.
{"material": "amorphous SiO₂/largely crystalline HfO₂ with an oxide layer of 75% Y and 25% Lu", "family": "dipole layers between amorphous silica and largely crystalline hafnia", "design": {"dopant": "Y", "codopant": "Lu", "share": 25}, "added_cations_1e14_per_cm2": {"Lu": 1.81, "Y": 5.44}, "method": "Learned potentials made this structure. NEP89 quenched the two films, and PET-MAD relaxed them, and then, with every mass set to 25 u, melted the middle of the stack at 5000 K, held it at 3200 K for 4.5 ps, cooled it to 1400 K in 9 ps and then to 100 K, and relaxed it. r²SCAN at 500 eV (PAW, Γ point, dipole correction) then relaxed it for up to 12 steps, towards 0.12 eV/Å. Atoms tagged 0 stayed where the potentials put them, and those tagged 2 moved as one body. The undoped stacks' and crystalline oxides' values were calculated beforehand in the DFT code, with the same PAW files. A threshold shift is the vacuum step of a blank, which is the same stack with a layer of HfO₂, less this stack's.", "check_against_measurements": "This method missed its check: for six elements, differences between mean shifts were 0.32 V off, where 0.25 was allowed and predicting no change gives 0.44. That supports a large change's direction, and not its size. The other quantities are unchecked. No measured shift was compared for Lu. Measured with Y alone, in other stacks: −0.14 V for 0.1 nm of its oxide, and −0.22 V for 0.7 nm (Zheng et al., IEEE Transactions on Electron Devices, 2022).", "limits": "There is no silicon channel, gate metal or fixed charge, and the layer was put at the interface by hand. The potentials have no explicit long-range electrostatics. PET-MAD's energies favour large dipoles more than r²SCAN's do, so it probably exaggerates differences between layers. The slab's free faces can set its gap. The melt's height is fixed by an assumed volume for each oxide, which the added thickness mostly repeats.", "note": "This is one small glass. Its step scatters from glass to glass by 0.6 to 1.2 V, depending on the layer, so only the mean of many is a prediction. A state's shares are as the DFT code divides it among the atoms, and another division would give other shares.", "zero_of_the_shifts": "The blank only adds HfO₂ to HfO₂, which should shift nothing, yet its vacuum step lies 0.26 ± 0.05 V from that of the stack with no layer, for an unknown cause. So the zero of these shifts is unsure by about that much, and those from the blank were mostly more negative than the measured ones.", "threshold_shift_of_all_cells_V": {"mean": -0.288, "standard_error": 0.077, "cells": 128, "mean_from_the_stack_with_no_layer": -0.024}, "r2SCAN": {"vacuum_step_hafnia_less_silica_eV": -0.674, "slab_gap_eV": 4.442, "highest_filled_state_shares": {"O": 0.95, "Si": 0.0, "Hf": 0.05, "Lu": 0.0, "Y": 0.0}, "lowest_empty_state_shares": {"O": 0.6, "Si": 0.05, "Hf": 0.19, "Lu": 0.09, "Y": 0.07}, "threshold_shift_V": -0.471, "largest_force_left_eV_per_angstrom": 0.09, "dopants": {"Lu": {"effective_coordination_number": 5.13, "oxygen_bond_angstrom": 2.185, "share_of_its_oxygens_on_Si": 0.55, "share_of_its_oxygens_on_Hf": 0.36}, "Y": {"effective_coordination_number": 5.0, "oxygen_bond_angstrom": 2.252, "share_of_its_oxygens_on_Si": 0.6, "share_of_its_oxygens_on_Hf": 0.48}}, "Si_O_Si_bridges": 40, "oxygens_on_one_Si": 16, "O_O_bonds": 0}, "structure_from_the_learned_potentials": {"cell_angstrom": [10.5, 10.5, 29.0], "elements": "O O O O O O O O O Si O O Si Si O Si Si Si O O O O O O O Si O O O O O Si O O O O O O O O O O Si Si Si O Si O O O Si O O O Si Si O O Si Si Si O Si O Si Si O O Si O Si Si O Hf O O Hf Hf Hf O O Hf Hf O O O O Hf O O O O Hf Hf Hf Hf Hf O O O O Hf Hf O O O Hf O Hf O O O Hf Hf O O Hf O O Hf O Hf O O O Hf Hf O O O O O O Hf O O O O O O O O O O O Lu O Y O O O O O O Y Y Lu O Y O O Y Y O", "tags": "01101110110101000101001000100111001000011100110111111101000100000100111121112212122111121122111111222112222212221121222222121221111122122212111111111111111111111111", "positions_angstrom": [[2.528, 2.356, 7.705], [3.363, 8.883, 10.169], [8.097, 1.244, 12.546], [9.384, 2.866, 5.432], [2.672, 1.393, 12.226], [9.106, 3.155, 10.975], [8.121, 6.253, 15.231], [5.701, 1.542, 8.09], [4.555, 1.795, 10.501], [1.923, 8.23, 9.794], [9.777, 0.232, 5.702], [8.753, 6.357, 12.005], [1.121, 2.605, 8.479], [8.424, 1.726, 11.041], [4.651, 5.591, 5.162], [5.046, 5.304, 8.317], [5.757, 1.38, 6.478], [9.864, 9.681, 9.702], [10.267, 6.33, 7.518], [7.063, 1.896, 10.167], [6.161, 8.542, 7.82], [0.676, 4.146, 8.322], [4.253, 7.651, 12.407], [8.3, 8.687, 6.15], [2.06, 7.514, 8.303], [2.782, 2.344, 6.086], [5.132, 1.852, 13.235], [6.246, 7.569, 5.377], [6.214, 5.723, 7.285], [1.424, 7.28, 11.012], [0.973, 9.554, 9.75], [8.726, 6.778, 10.458], [2.756, 3.814, 5.399], [6.211, 10.37, 6.003], [9.314, 0.491, 10.407], [10.495, 1.789, 7.638], [9.468, 9.701, 8.156], [2.093, 6.323, 5.993], [4.251, 1.66, 5.864], [5.897, 8.731, 10.474], [1.379, 2.3, 10.047], [7.421, 6.909, 9.542], [6.706, 8.83, 6.323], [8.045, 3.649, 6.019], [4.501, 8.761, 11.29], [1.697, 4.255, 18.785], [3.29, 5.213, 5.981], [7.093, 3.983, 16.608], [0.668, 2.813, 12.62], [4.876, 6.626, 9.248], [4.302, 1.266, 12.006], [5.49, 3.97, 9.183], [9.369, 8.314, 10.521], [8.712, 3.69, 14.801], [1.117, 7.121, 7.032], [5.781, 3.935, 17.628], [1.428, 1.684, 5.438], [7.371, 4.934, 5.19], [9.78, 4.975, 8.284], [1.869, 2.721, 11.537], [6.162, 5.963, 5.68], [6.855, 2.518, 6.042], [9.676, 9.382, 6.586], [8.59, 4.231, 7.459], [10.389, 1.69, 6.006], [6.092, 7.734, 9.208], [3.717, 4.89, 7.511], [0.492, 8.458, 6.34], [7.501, 4.756, 15.188], [9.499, 5.543, 9.758], [5.708, 2.364, 9.475], [8.738, 7.761, 15.29], [3.548, 9.105, 23.838], [5.238, 6.606, 19.593], [3.412, 2.278, 19.004], [5.703, 8.204, 18.28], [1.799, 2.704, 23.407], [1.8, 7.953, 23.405], [10.415, 4.783, 17.885], [7.051, 6.664, 23.774], [6.142, 2.862, 18.769], [3.548, 5.289, 22.307], [5.299, 7.952, 23.406], [8.312, 0.553, 17.771], [7.072, 0.946, 15.629], [4.988, 0.162, 17.874], [8.876, 8.706, 19.304], [0.052, 0.039, 22.306], [1.334, 1.55, 17.617], [0.52, 5.69, 13.368], [0.047, 3.854, 23.831], [5.298, 9.419, 22.018], [2.514, 3.094, 17.253], [5.146, 1.33, 19.59], [3.74, 8.918, 17.974], [1.927, 0.889, 19.462], [8.752, 6.795, 19.666], [3.086, 7.966, 16.313], [0.05, 6.665, 23.774], [3.55, 1.414, 23.78], [1.8, 4.168, 22.016], [6.63, 9.808, 16.908], [1.689, 6.442, 15.588], [8.801, 9.423, 22.014], [1.801, 1.442, 21.826], [8.802, 6.694, 21.819], [8.799, 2.702, 23.4], [0.05, 9.106, 23.831], [8.614, 2.128, 16.336], [7.046, 3.853, 23.827], [5.296, 1.44, 21.82], [7.05, 1.413, 23.77], [8.725, 0.094, 19.617], [1.98, 6.144, 19.596], [5.299, 6.691, 21.822], [10.054, 1.081, 15.487], [5.297, 2.703, 23.401], [8.798, 4.171, 22.012], [8.805, 1.443, 21.818], [0.048, 5.288, 22.305], [1.802, 6.69, 21.822], [7.049, 0.037, 22.305], [0.109, 0.352, 20.181], [3.549, 3.856, 23.833], [10.391, 7.68, 15.446], [7.048, 5.288, 22.305], [3.549, 0.038, 22.311], [10.47, 5.702, 20.068], [4.643, 10.135, 12.234], [1.9, 7.712, 13.818], [3.703, 5.329, 20.229], [3.617, 0.005, 20.187], [1.802, 9.417, 22.014], [8.8, 7.955, 23.402], [6.843, 0.221, 20.192], [3.549, 6.663, 23.777], [0.049, 1.414, 23.777], [5.297, 4.17, 22.011], [2.647, 2.577, 15.267], [7.05, 9.104, 23.83], [7.055, 5.889, 20.185], [1.299, 6.631, 17.75], [8.891, 6.024, 17.904], [3.396, 7.65, 19.428], [8.229, 8.669, 16.498], [10.413, 7.647, 12.851], [5.621, 9.305, 15.266], [3.587, 8.911, 14.364], [8.565, 8.6, 13.882], [2.863, 3.972, 11.704], [6.286, 4.677, 14.184], [3.179, 5.479, 14.582], [1.944, 10.217, 14.976], [9.457, 3.084, 17.822], [0.55, 9.842, 16.54], [6.921, 10.489, 13.716], [1.233, 1.557, 14.27], [1.082, 4.537, 16.246], [4.406, 3.639, 14.462], [4.536, 3.431, 16.696], [5.382, 5.41, 18.061], [2.631, 6.02, 12.477], [9.471, 4.284, 12.723], [1.906, 9.719, 18.28]]}, "structure_after_r2SCAN": {"cell_angstrom": [10.5, 10.5, 29.0], "elements": "O O O O O O O O O Si O O Si Si O Si Si Si O O O O O O O Si O O O O O Si O O O O O O O O O O Si Si Si O Si O O O Si O O O Si Si O O Si Si Si O Si O Si Si O O Si O Si Si O Hf O O Hf Hf Hf O O Hf Hf O O O O Hf O O O O Hf Hf Hf Hf Hf O O O O Hf Hf O O O Hf O Hf O O O Hf Hf O O Hf O O Hf O Hf O O O Hf Hf O O O O O O Hf O O O O O O O O O O O Lu O Y O O O O O O Y Y Lu O Y O O Y Y O", "tags": "01101110110101000101001000100111001000011100110111111101000100000100111121112212122111121122111111222112222212221121222222121221111122122212111111111111111111111111", "positions_angstrom": [[2.528, 2.356, 7.705], [3.395, 8.958, 10.068], [8.209, 1.572, 12.534], [9.384, 2.866, 5.432], [2.626, 1.375, 12.195], [9.144, 3.187, 10.647], [7.774, 6.548, 14.997], [5.701, 1.542, 8.09], [4.443, 1.846, 10.398], [1.939, 8.309, 9.746], [9.777, 0.232, 5.702], [8.605, 6.411, 11.944], [1.121, 2.605, 8.479], [8.437, 1.806, 10.956], [4.651, 5.591, 5.162], [5.046, 5.304, 8.317], [5.757, 1.38, 6.478], [9.868, 9.707, 9.694], [10.267, 6.33, 7.518], [6.973, 1.869, 10.238], [6.161, 8.542, 7.82], [0.676, 4.146, 8.322], [4.152, 7.759, 12.365], [8.3, 8.687, 6.15], [2.06, 7.514, 8.303], [2.782, 2.344, 6.086], [5.117, 1.945, 13.076], [6.246, 7.569, 5.377], [6.214, 5.723, 7.285], [1.426, 7.38, 10.95], [0.981, 9.632, 9.712], [8.7, 6.81, 10.405], [2.756, 3.814, 5.399], [6.211, 10.37, 6.003], [9.253, 0.475, 10.422], [10.495, 1.789, 7.638], [9.468, 9.701, 8.156], [2.093, 6.323, 5.993], [4.251, 1.66, 5.864], [5.918, 8.705, 10.471], [1.425, 2.335, 10.037], [7.447, 6.919, 9.427], [6.706, 8.83, 6.323], [8.045, 3.649, 6.019], [4.496, 8.816, 11.233], [1.544, 4.618, 18.543], [3.29, 5.213, 5.981], [6.94, 4.273, 16.369], [0.581, 2.827, 12.519], [4.879, 6.619, 9.253], [4.244, 1.318, 11.905], [5.506, 3.982, 9.178], [9.38, 8.331, 10.482], [8.596, 3.981, 14.608], [1.117, 7.121, 7.032], [5.632, 4.24, 17.382], [1.428, 1.684, 5.438], [7.371, 4.934, 5.19], [9.78, 4.975, 8.284], [1.86, 2.735, 11.546], [6.162, 5.963, 5.68], [6.855, 2.518, 6.042], [9.676, 9.382, 6.586], [8.59, 4.231, 7.459], [10.389, 1.69, 6.006], [6.092, 7.727, 9.195], [3.717, 4.89, 7.511], [0.492, 8.458, 6.34], [7.32, 4.995, 14.915], [9.53, 5.586, 9.755], [5.673, 2.375, 9.462], [8.52, 7.98, 15.016], [3.346, 9.44, 23.552], [5.047, 6.923, 19.317], [3.242, 2.611, 18.793], [5.539, 8.546, 18.049], [1.597, 3.039, 23.122], [1.598, 8.288, 23.119], [10.21, 5.026, 17.68], [6.849, 6.999, 23.488], [6.0, 3.18, 18.538], [3.346, 5.624, 22.021], [5.097, 8.287, 23.12], [8.116, 0.812, 17.546], [6.879, 1.246, 15.439], [4.826, 0.496, 17.599], [8.787, 9.029, 19.007], [-0.149, 0.374, 22.021], [1.141, 1.974, 17.42], [0.452, 5.73, 13.045], [-0.155, 4.19, 23.545], [5.096, 9.754, 21.732], [2.386, 3.433, 17.035], [4.966, 1.655, 19.319], [3.532, 9.306, 17.812], [1.713, 1.226, 19.183], [8.568, 7.113, 19.367], [3.027, 8.207, 16.177], [-0.152, 7.0, 23.488], [3.348, 1.75, 23.494], [1.598, 4.503, 21.73], [6.458, 10.059, 16.704], [1.61, 6.672, 15.471], [8.599, 9.758, 21.728], [1.599, 1.777, 21.54], [8.6, 7.029, 21.534], [8.597, 3.037, 23.115], [-0.152, 9.441, 23.546], [8.407, 2.404, 16.163], [6.844, 4.188, 23.541], [5.094, 1.775, 21.534], [6.848, 1.748, 23.485], [8.533, 0.411, 19.392], [1.784, 6.48, 19.351], [5.097, 7.026, 21.536], [9.816, 1.256, 15.396], [5.095, 3.038, 23.115], [8.596, 4.506, 21.727], [8.603, 1.778, 21.532], [-0.153, 5.623, 22.02], [1.6, 7.025, 21.536], [6.847, 0.372, 22.019], [-0.084, 0.691, 19.916], [3.347, 4.191, 23.547], [10.171, 7.766, 15.137], [6.846, 5.623, 22.02], [3.347, 0.373, 22.025], [10.257, 6.006, 19.795], [4.652, 10.218, 12.11], [1.796, 7.813, 13.706], [3.516, 5.663, 19.948], [3.421, 0.292, 19.863], [1.6, 9.752, 21.728], [8.598, 8.29, 23.116], [6.639, 0.51, 19.923], [3.347, 6.998, 23.492], [-0.152, 1.749, 23.491], [5.095, 4.504, 21.725], [2.534, 2.736, 15.105], [6.848, 9.439, 23.545], [6.867, 6.227, 19.897], [1.085, 6.983, 17.511], [8.745, 6.34, 17.615], [3.206, 7.982, 19.196], [8.175, 9.003, 16.217], [10.325, 7.716, 12.734], [5.51, 9.559, 15.043], [3.432, 9.12, 14.239], [8.4, 8.825, 13.617], [2.892, 3.944, 11.842], [6.132, 4.789, 13.897], [3.064, 5.632, 14.518], [1.622, 10.271, 14.852], [9.22, 3.355, 17.684], [0.117, 9.883, 16.39], [6.851, 10.764, 13.55], [1.044, 1.671, 14.268], [0.894, 4.789, 16.051], [4.262, 3.76, 14.216], [4.406, 3.695, 16.468], [5.214, 5.723, 17.789], [2.554, 6.091, 12.4], [9.396, 4.311, 12.486], [1.657, 10.051, 17.982]]}, "run_times": ["melt and quench of 2 cells with the learned potential PET-MAD, 64 runs (164 atoms): 2,551 to 5,134 s each on 4 vCPUs (AMD EPYC, Intel Xeon).", "r²SCAN relaxation, 128 runs (164 atoms): 140 to 786 s each on 16 vCPUs (AMD EPYC, Intel Xeon).", "HSE06 single point, 4 runs (164 atoms): 558 to 772 s each on 16 vCPUs (AMD EPYC)."]}